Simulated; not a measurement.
{"title": "Selective deposition: Ru(PhEt)(Et-chd) [(1-ethyl-1,4-cyclohexadiene)(ethylbenzene)ruthenium] on a layer of the inhibitor SiMe₃(NMe₂) [(dimethylamino)trimethylsilane] on amorphous SiO₂ with 4.1 OH per nm²", "layer": {"each_molecule_binds_by": "SiMe₃(NMe₂) + H* → SiC₃H₉* + C₂H₇N", "molecules_in_the_full_cell": 4, "molecules_per_nm2": 2.8, "note": "The layer is taken as given here, whether or not it would form and last at a process's temperature."}, "notation": "A star marks what is bound to the surface, and an inhibitor's group is written as its formula in square brackets.", "series": [{"series": "Selective deposition: Ru(PhEt)(Et-chd) [(1-ethyl-1,4-cyclohexadiene)(ethylbenzene)ruthenium] on a layer of SiMe₃(NMe₂) [(dimethylamino)trimethylsilane] on each surface", "what_changes": "the surface"}, {"series": "Selective deposition: each precursor on a layer of SiMe₃(NMe₂) [(dimethylamino)trimethylsilane] on amorphous SiO₂ with 4.1 OH per nm²", "what_changes": "the precursor"}, {"series": "Selective deposition: Ru(PhEt)(Et-chd) [(1-ethyl-1,4-cyclohexadiene)(ethylbenzene)ruthenium] on a layer of each inhibitor on amorphous SiO₂ with 4.1 OH per nm²", "what_changes": "the inhibitor"}], "method": {"slab": "The slab was cut from a glass that the learned potential PET-MAD-S 1.6 quenched from the melt, and that r²SCAN+rVV10 relaxed to zero stress. Its lower part is held, and the cut bonds there are capped with H or OH. That potential chose which silanols to condense, and annealed the top, and r²SCAN+rVV10 then chose among several forms. Learned potentials proposed the layer's packing. For this record DFT relaxed all but the 34 held atoms of the slab's 149 (Si₃₃C₁₂H₄₄O₆₀), in a periodic cell of 12.05 by 12.04 Å at 91° (1.45 nm²) that is 32.5 Å high. Those atoms and that height are the full layer's.", "dft": "Plane-wave PAW DFT, with a cutoff of 540 eV (around which the plane waves fade out), the Γ point alone, Gaussian smearing of 0.01 eV and a dipole correction. Each gas is one molecule in a box, at the same cutoff. Structures were converged on r²SCAN+rVV10's own forces, to 0.05 eV/Å, or at worst 0.1, unless a doubt says otherwise, by our optimiser, in which a learned potential only chooses the next point. Each energy is then a single point with a search for lower electronic states, magnetic ones included. The values in HSE06-D3(BJ), optB88-vdW, rev-vdW-DF2 and ωB97M-V are such single points on r²SCAN+rVV10's structures, and not those methods' own minima or saddles.", "search": "The structures were proposed by the potential PET-MAD (PET-MAD-S 1.6, learned from r²SCAN without spin), with D3(BJ) added. For binding, the whole precursor was dropped on the layer from up to 30 starts, and the lowest were briefly annealed with the layer. A reaction's own start counts as bound too, unless the potential's way in to it has a hump that would hinder it. A lower start behind such a hump is noted, or listed as a reaction if it binds by over 1.8 eV. Each search's energies count from the lowest, in DFT, of a few forms of the layer alone, among them any lower one that it had itself made. These reactions were searched, unless a note says otherwise: the sort that is fastest on the clean face and up to two others, at the roomiest places that the layer leaves, and the likeliest of a few sorts of attack on the inhibitor. For each, the precursor was lowered into the layer from up to 30 starts, held with its bonds half made, and annealed. The lowest structures were climbed to saddles, or scanned along those bonds. Where the top was low, the precursor was also drawn back out by stages, to look for a higher point on its way in. DFT then converged the best path's top and its products, but didn't follow the path between them. A saddle has a negative curvature in DFT along the reacting bonds, and may have soft unstable motions besides. Where none was reached, the top is a structure that springs held, without the springs' energy, which can lie above or below the true saddle. Where the way in has a top too, the values are for the one whose free energy at 500 K is estimated to be higher, and each rate takes whichever is higher by its own method and temperature. A second learned potential also annealed some of the best structures, and its structure is used where DFT found that clearly lower. A lower pose or path, or another reaction altogether, may exist.", "warnings": "The optimiser's points go through the program's interface for dynamics, which can warn of a trajectory's energy whenever the search jumps to an unrelated structure. A real change of electronic state at a given structure shows against its single point, and is then listed as a doubt.", "states": "All of these are r²SCAN+rVV10's, unless a key names another method. An atom's number is its place in the cell, and a bonded neighbour is any atom within about 1.3 times the sum of the covalent radii, which at a saddle can be a mere contact. Energies count from the surface before the step, with any arriving gas far away. A slab's gap and edges are those of the whole thin slab at its k-points, surface states and underside included, so they aren't the material's own. The dipole is the whole cell's, and is positive where its positive end is on top. The room above a site is the mean distance to the inhibitors' nearest heavy atom from points 1.5, 3 and 4.5 Å above it, each counted up to 6 Å. Positions are those of the precursor and the atoms that hold it, with the vacuum along +z.", "rates": "Rates are by transition-state theory, from each named method's energies on r²SCAN+rVV10's structures, with a value for each temperature. The spread is the range of the methods' logarithms. rev-vdW-DF2 and optB88-vdW are close kin, so their agreement shows little. Gases are ideal, with their translation, rigid rotation, symmetry number and spin. Estimated vibrations come from a rule of ours, which turns a gas's rigid motions into soft vibrations and is fitted to calculated ones, so their prefactors are only typical ones. On 919 calculated states, most of them outside that fit, it misses the free energy's thermal part by 12% on average (about 13-fold in a rate at 280 °C), and by far more with bulky ligands, so it's shifted to match a like calculated state where there is one. For a bulky precursor that is bonded or reacting on an insulator's layer, that shift instead comes from fits of ours to how tightly its structure is held, made on about 4,000 calculated states. With each face left out in turn, they miss those states' thermal part by 5% on average (about threefold in a rate at 250 °C). They're less sure in the most crowded states, and at a top that is no saddle. Every site is taken to cover 0.2 nm², to match the calculated one, to ignore its neighbours and to trap each molecule that strikes it while it's empty. Desorption follows from that by detailed balance. “At once” marks a constant over kT/h, about 10¹³ s⁻¹, where this theory fails and no spread is given. A reaction's rate is how fast an unreacted site is converted for good, if that were its only reaction. A product can fall back until its by-product leaves, or until a further step uses it up, which is assumed to take a second. Only the time that a site spends unreacted is counted, so a rate can exceed that step's. The rate includes the wait for a molecule, so it can't exceed the collisions, and methods that all reach that limit may still differ on the barrier. Tunnelling, other conformers and a weakly bound molecule's free gliding are left out, so the spread isn't the whole error. These are single steps on an ideal face, and not rates of growth."}, "known_errors": ["This method's transition states missed our check against measurements: r²SCAN+rVV10 put 18 of 19, mostly of small molecules on silicon and metals, lower against the gas than experiments do, and was off by 0.38 eV on average (76% of their mean size, or 3.7 decades in a rate at 250 °C), and rev-vdW-DF2 by 0.30 eV (59%). A second check judged r²SCAN+rVV10's mean errors by pass marks that we fixed beforehand. Its measurements are mostly of small molecules, and its desorptions mostly of weakly bound ones, near 200 K. The 55 free-energy barriers to desorption from metals were 22% off, mostly too high, which passes, but is no better than guessing one value for all (rev-vdW-DF2 was 30% off, mostly too low, and misses). Without Au and Ag r²SCAN+rVV10's error is 32%, which would miss. The 31 on bare oxides and graphite were 18% off, which passes (rev-vdW-DF2 was 29% off, and misses). The 20 prefactors of desorption were 1.5 decades off, mostly too high, which only just passes, but is no better than guessing one value for all. The 16 free-energy barriers to a first reaction on metals were 26% off, mostly too low, which misses (rev-vdW-DF2 was 26% off, mostly too low, and misses). The 14 free-energy barriers to a layer's decomposition on metals were 51% off, mostly too high, which misses, and is no better than guessing one value for all (rev-vdW-DF2 was 50% off, and misses). The worst was four times too high, in a perfect layer that left its fragments no free site, and 3 more layers gave no value. The 10 chances that a precursor reacts at a collision were 4.2 decades off, too high in 8, which misses, and is no better than guessing one value for all (rev-vdW-DF2 was 4.0 decades off, too high in 8, and misses). About half of those references are our estimates from the dose that saturates a face, whereas the calculation is for its best site. The 12 chances that H₂ or CH₄ reacts at a collision with a metal were 1.6 decades off, too high in 12, which passes (rev-vdW-DF2 was 1.0 decades off, too high in 10, and passes). The 43 full layers' densities were 27% off, which misses. On metals the outcome was right for 42 of 43 molecules that react on heating, and 18 of 27 that leave whole, which misses. Another 5 of its slowest cases hadn't ended. No rate was checked for a precursor of Mo, Ru or Hf, on a native oxide, or for any precursor on a layer.", "The layer is one packing in a small periodic cell, on an ideal slab, and a missing molecule repeats in every cell. A real layer has a range of gaps, and boundaries and dirt, and can spread aside to make room. A co-reactant can also change it, as by hydrolysing a silane's remaining ligands. So these numbers don't say whether a real film grows. No barrier in a layer has been checked against a measurement.", "Forty cases on layers were searched again, from another seed and with twice the effort. In r²SCAN+rVV10, 76 bound states moved by 0.06 eV on average (5% of the binding), and three were lower by 0.2 to 0.9 eV. 126 reactions' tops moved by 0.15 eV (13% of their mean distance from the gas's level): 12 were lower by 0.2 to 1.3 eV, and 14 higher by 0.2 to 1.0. So the fastest rate at 250 °C moved over a hundredfold on 17 of 75 faces. Both searches share their potentials and their rules for sites, and can miss the same path.", "Outside the rates, energies are electronic ones, extrapolated to no smearing, with no zero-point, thermal or entropy terms and no spin–orbit coupling. They hold for this slab and coverage, and the slab's size wasn't varied for this case.", "These are calculated steps on ideal slabs, and no forecast of whether or where a film grows, even where the methods agree. A rule that we built on such steps called 22 of 50 published cases of selective deposition rightly (44%), where always saying “no selectivity” gets 25.", "The SiO₂ slab isn't in its lowest form. The values here count from the slab as it was prepared, unless they say otherwise."], "doubts": ["This is one patch of 1.5 nm² of one glass, whose sites differ from each other and from other patches'. It has strained small rings, and hollows about 5 Å deep."], "on_the_full_layer": {"the_layer_alone": {"room_above_the_roomiest_site_Å": 3.2, "gap_eV": {"r²SCAN+rVV10": 5.7, "HSE06-D3(BJ)": 6.59}, "band_edges_from_the_vacuum_eV": {"r²SCAN+rVV10": {"highest_filled": -6.93, "lowest_empty": -1.22}, "HSE06-D3(BJ)": {"highest_filled": -7.57, "lowest_empty": -0.97}}, "dipole_e_Å": 0.06}, "binding": {"doubts": ["Some of these results are doubtful; see the notes after them."], "value": {"quantity": "adsorption energy of the whole precursor, which is negative where it binds", "eV": {"r²SCAN+rVV10": -0.75, "HSE06-D3(BJ)": -0.79, "optB88-vdW": -1.01, "rev-vdW-DF2": -0.66, "ωB97M-V": -0.89}, "agreement": "The slab's 5 methods with dispersion agree on the sign, and span 0.35 eV, or 47% of r²SCAN+rVV10's value."}, "held_by": "no bond or hydrogen bond, going by distances", "shortest_distances_Å": {"its H to the face's O": 2.52}, "height_of_its_Ru_above_the_undisturbed_layer's_highest_heavy_atom_Å": 1.8, "bader_charge_of_the_bound_molecule_e": 0.0, "notes_on_the_results": {"doubts": ["A second and harder search, whose own runs aren't listed, proposed the bound precursor."]}}, "reactions": [{"sort": "addition of the face's O–H to its Et-chd ligand and its Ru", "equation": "O–H* + Ru(PhEt)(Et-chd) → O–Ru(PhEt)(Et-chd·H)*", "outcome": "DFT converged a saddle.", "doubts": ["Its way in between the inhibitors wasn't followed all the way from the gas, and may have a higher point.", "Some of these results are doubtful; see the notes after them."], "values": [{"quantity": "energy of the saddle, from the layer and the gas apart", "eV": {"r²SCAN+rVV10": 2.97, "HSE06-D3(BJ)": 3.12, "optB88-vdW": 2.76, "rev-vdW-DF2": 3.26, "ωB97M-V": 2.91}, "agreement": "The slab's 5 methods with dispersion agree on the sign, and span 0.50 eV, or 17% of r²SCAN+rVV10's value."}, {"quantity": "barrier, from the bound precursor to the saddle", "eV": {"r²SCAN+rVV10": 3.73, "HSE06-D3(BJ)": 3.91, "optB88-vdW": 3.77, "rev-vdW-DF2": 3.92, "ωB97M-V": 3.8}, "agreement": "The slab's 5 methods with dispersion span 0.19 eV, or 5% of r²SCAN+rVV10's value."}, {"quantity": "that top less the same reaction's on the clean face, each from its own reactants apart, in its own cell and at its own best site, which needn't be the same one", "eV": {"r²SCAN+rVV10": 3.77, "HSE06-D3(BJ)": 3.93, "optB88-vdW": 3.93, "rev-vdW-DF2": 3.9, "ωB97M-V": 3.85}, "agreement": "The slab's 5 methods with dispersion agree on the sign, and span 0.16 eV, or 4% of r²SCAN+rVV10's value."}, {"quantity": "reaction energy with all the products on the surface, from the layer and the gas apart", "eV": {"r²SCAN+rVV10": 2.08, "HSE06-D3(BJ)": 2.28, "optB88-vdW": 1.85, "rev-vdW-DF2": 2.46, "ωB97M-V": 1.9}, "agreement": "The slab's 5 methods with dispersion agree on the sign, and span 0.61 eV, or 29% of r²SCAN+rVV10's value."}], "states": [{"state": "the reaction's top", "energy_eV": 2.97, "lengths_Å": {"H93–C174": 1.42, "Ru150–O92": 2.34, "O92–H93": 1.28, "Ru150–C174": 2.24}, "height_of_its_Ru_above_the_undisturbed_layer's_highest_heavy_atom_Å": -0.5, "bonded_neighbours_Å": {"O92": "Si72 1.58, Ru150 2.34", "H93": "Ru150 1.91", "Ru150": "H93 1.91, C155 2.07, C156 2.09, C154 2.10, C175 2.10, C157 2.13, C174 2.24, O92 2.34", "C174": "H185 1.09, C175 1.45, C173 1.52, Ru150 2.24"}, "bader_charges_e": {"O92": -1.5, "H93": 0.42, "Ru150": 0.8, "C174": -0.29}, "gap_eV": {"r²SCAN+rVV10": 2.46, "HSE06-D3(BJ)": 3.63}, "dipole_e_Å": 0.2}, {"state": "the products on the surface", "energy_eV": 2.08, "lengths_Å": {"H93–C174": 1.13, "Ru150–O92": 2.08, "O92–H93": 2.5, "Ru150–C174": 2.41}, "height_of_its_Ru_above_the_undisturbed_layer's_highest_heavy_atom_Å": -0.8, "bonded_neighbours_Å": {"O92": "Si72 1.58, Ru150 2.08", "H93": "C174 1.13, Ru150 2.00", "Ru150": "H93 2.00, C155 2.05, C175 2.08, C156 2.09, C154 2.14, C157 2.29, C174 2.41, O92 2.08", "C174": "H185 1.09, H93 1.13, C175 1.50, C173 1.54, Ru150 2.41"}, "bader_charges_e": {"O92": -1.49, "H93": -0.05, "Ru150": 0.92, "C174": -0.01}, "gap_eV": {"r²SCAN+rVV10": 2.06, "HSE06-D3(BJ)": 3.18}, "dipole_e_Å": 0.29}], "notes_on_the_results": {"doubts": ["Its saddle wasn't followed down to the reactants and the products."]}}, {"sort": "loss of its Et-chd to the gas", "equation": "Ru(PhEt)(Et-chd) → Ru(PhEt)* + Et-chd, where the product has changes beyond this equation (1 of the inhibitors' Si–C bonds parted, 1 Ru–Si bond formed with an inhibitor's Si and 1 Ru–C bond formed with an inhibitor's C)"}], "not_searched": ["No attack on the inhibitor was searched, since none of the usual sorts suits it and this precursor.", "The clean face's reaction O–H* + Ru(PhEt)(Et-chd) → O–Ru(Et-chd)(PhEt·H)* wasn't searched here."], "rates": {"celsius": [150, 250, 350], "gas_pressure_Pa": 10, "log10_collisions_with_a_site_per_second": [4.2, 4.1, 4.1], "the_whole_molecule": {"vibrations": "estimated", "entropy_of_adsorption_J_per_mol_K_at_250_C_and_1_bar": -214, "desorption": {"log10_prefactor_per_second_at_250_C": 19.1, "arrhenius_activation_energy_eV_at_250_C": {"r²SCAN+rVV10": 0.64, "optB88-vdW": 0.89, "HSE06-D3(BJ)": 0.68, "ωB97M-V": 0.77}, "log10_rate_constant_per_second": {"r²SCAN+rVV10": [11.4, 12.9, "at once"], "rev-vdW-DF2": [12.6, "at once", "at once"], "optB88-vdW": [8.4, 10.5, 11.8], "HSE06-D3(BJ)": [11.0, 12.5, "at once"], "ωB97M-V": [9.8, 11.6, 12.8], "spread": [4.2, null, null]}}, "log10_share_of_sites_taken_if_it_did_not_react": {"r²SCAN+rVV10": [-7.3, -8.8, -9.8], "rev-vdW-DF2": [-8.4, -9.7, -10.6], "optB88-vdW": [-4.2, -6.4, -7.8], "HSE06-D3(BJ)": [-6.8, -8.4, -9.5], "ωB97M-V": [-5.7, -7.5, -8.7], "spread": [4.2, 3.3, 2.8]}}, "reactions": [{"equation": "O–H* + Ru(PhEt)(Et-chd) → O–Ru(PhEt)(Et-chd·H)*", "note": "By r²SCAN+rVV10 at 150 °C its product mostly falls back, so its rate rests on the assumed further step, and would be higher if that is quicker.", "vibrations": "estimated", "over_its_transition_state_from_the_bound_molecule": {"log10_prefactor_per_second_at_250_C": 12.1, "arrhenius_activation_energy_eV_at_250_C": {"r²SCAN+rVV10": 3.64, "rev-vdW-DF2": 3.83, "optB88-vdW": 3.68, "HSE06-D3(BJ)": 3.82, "ωB97M-V": 3.72}, "log10_rate_constant_per_second": {"r²SCAN+rVV10": [-31.2, -22.9, -17.3], "rev-vdW-DF2": [-33.5, -24.8, -18.8], "optB88-vdW": [-31.7, -23.3, -17.6], "HSE06-D3(BJ)": [-33.4, -24.7, -18.8], "ωB97M-V": [-32.1, -23.7, -17.9], "spread": [2.3, 1.9, 1.5]}}, "log10_reverse_rate_constant_per_second": {"r²SCAN+rVV10": [3.9, 5.6, 6.8], "rev-vdW-DF2": [4.9, 6.4, 7.5], "optB88-vdW": [3.6, 5.4, 6.6], "HSE06-D3(BJ)": [4.5, 6.1, 7.2], "ωB97M-V": [2.3, 4.4, 5.8], "spread": [2.6, 2.0, 1.7]}, "log10_rate_of_first_reaching_its_product_per_site_per_second": {"r²SCAN+rVV10": [-38.5, -31.7, -27.1], "rev-vdW-DF2": [-41.9, -34.5, -29.4], "optB88-vdW": [-36.0, -29.7, -25.4], "HSE06-D3(BJ)": [-40.2, -33.1, -28.3], "ωB97M-V": [-37.8, -31.2, -26.6], "spread": [5.9, 4.8, 4.0]}, "log10_rate_per_site_per_second_if_it_were_the_only_reaction": {"r²SCAN+rVV10": [-42.4, -37.4, -33.9], "rev-vdW-DF2": [-46.8, -40.9, -36.9], "optB88-vdW": [-39.6, -35.1, -32.0], "HSE06-D3(BJ)": [-44.7, -39.2, -35.5], "ωB97M-V": [-40.1, -35.5, -32.4], "spread": [7.2, 5.8, 4.9]}}, {"equation": "Ru(PhEt)(Et-chd) → Ru(PhEt)* + Et-chd, where the product has changes beyond this equation (1 of the inhibitors' Si–C bonds parted, 1 Ru–Si bond formed with an inhibitor's Si and 1 Ru–C bond formed with an inhibitor's C)"}]}}, "on_the_layer_with_one_molecule_missing": {"the_layer_alone": {"room_above_the_roomiest_site_Å": 4.3, "gap_eV": {"r²SCAN+rVV10": 5.64, "HSE06-D3(BJ)": 6.53}, "band_edges_from_the_vacuum_eV": {"r²SCAN+rVV10": {"highest_filled": -7.07, "lowest_empty": -1.43}, "HSE06-D3(BJ)": {"highest_filled": -7.71, "lowest_empty": -1.18}}, "dipole_e_Å": -0.1}, "binding": {"value": {"quantity": "adsorption energy of the whole precursor, which is negative where it binds", "eV": {"r²SCAN+rVV10": -0.86, "HSE06-D3(BJ)": -0.94, "optB88-vdW": -1.15, "rev-vdW-DF2": -0.78, "ωB97M-V": -0.97}, "agreement": "The slab's 5 methods with dispersion agree on the sign, and span 0.37 eV, or 43% of r²SCAN+rVV10's value."}, "held_by": "no bond or hydrogen bond, going by distances", "shortest_distances_Å": {"its H to the face's Si": 3.06}, "height_of_its_Ru_above_the_undisturbed_layer's_highest_heavy_atom_Å": 1.3, "bader_charge_of_the_bound_molecule_e": 0.0}, "reactions": [{"sort": "addition of the face's O–H to its Et-chd ligand and its Ru", "equation": "O–H* + Ru(PhEt)(Et-chd) → O–Ru(PhEt)(Et-chd·H)*"}, {"sort": "loss of its Et-chd to the gas", "equation": "Ru(PhEt)(Et-chd) → Ru(PhEt)* + Et-chd"}], "not_searched": ["No attack on the inhibitor was searched, since none of the usual sorts suits it and this precursor.", "The clean face's reaction O–H* + Ru(PhEt)(Et-chd) → O–Ru(Et-chd)(PhEt·H)* wasn't searched here."], "rates": {"celsius": [150, 250, 350], "gas_pressure_Pa": 10, "log10_collisions_with_a_site_per_second": [4.2, 4.1, 4.1], "the_whole_molecule": {"vibrations": "estimated", "entropy_of_adsorption_J_per_mol_K_at_250_C_and_1_bar": -214, "desorption": {"log10_prefactor_per_second_at_250_C": 19.1, "arrhenius_activation_energy_eV_at_250_C": {"r²SCAN+rVV10": 0.75, "rev-vdW-DF2": 0.66, "optB88-vdW": 1.04, "HSE06-D3(BJ)": 0.83, "ωB97M-V": 0.86}, "log10_rate_constant_per_second": {"r²SCAN+rVV10": [10.2, 11.9, 13.0], "rev-vdW-DF2": [11.2, 12.7, "at once"], "optB88-vdW": [6.7, 9.1, 10.7], "HSE06-D3(BJ)": [9.2, 11.1, 12.4], "ωB97M-V": [8.8, 10.8, 12.1], "spread": [4.5, 3.6, null]}}, "log10_share_of_sites_taken_if_it_did_not_react": {"r²SCAN+rVV10": [-6.0, -7.8, -9.0], "rev-vdW-DF2": [-7.0, -8.6, -9.6], "optB88-vdW": [-2.5, -5.0, -6.6], "HSE06-D3(BJ)": [-5.1, -7.0, -8.3], "ωB97M-V": [-4.7, -6.7, -8.0], "spread": [4.5, 3.6, 3.0]}}, "reactions": [{"equation": "O–H* + Ru(PhEt)(Et-chd) → O–Ru(PhEt)(Et-chd·H)*"}, {"equation": "Ru(PhEt)(Et-chd) → Ru(PhEt)* + Et-chd"}]}}, "run_times": ["annealing of the layer with the learned potential PET-MAD and D3(BJ), 2 runs (137 to 149 atoms): 374 to 556 s each on 16 vCPUs (AMD EPYC).", "search for the precursor's poses on the layer with the learned potential PET-MAD and D3(BJ), 2 runs (176 to 188 atoms): 972 to 1,089 s each on 16 vCPUs (AMD EPYC, Intel Xeon).", "search for the precursor's reaction in the layer with the learned potential PET-MAD and D3(BJ), 4 runs (176 to 188 atoms): 2,701 to 4,723 s each on 16 vCPUs (AMD EPYC, Intel Xeon).", "r²SCAN+rVV10 relaxation of a molecule in the DFT code, with the learned potential PET-MAD choosing the steps (39 atoms): 83 s on 16 vCPUs (AMD EPYC).", "r²SCAN+rVV10 single point of a molecule in the DFT code, with a search for lower electronic states (39 atoms): 59 s on 16 vCPUs (AMD EPYC).", "r²SCAN+rVV10 relaxation, with the learned potential PET-MAD choosing the steps, 26 runs (137 to 188 atoms): 31 to 290 s each on 16 vCPUs (AMD EPYC, Intel Xeon).", "anneals by molecular dynamics, and relaxations with a learned potential, and not DFT, 8 runs (176 to 188 atoms): 131 to 187 s each on one shared H100.", "r²SCAN+rVV10 single point, with a search for lower electronic states, 13 runs (137 to 188 atoms): 89 to 234 s each on 16 vCPUs (AMD EPYC, Intel Xeon).", "r²SCAN+rVV10 search for a saddle in the DFT code, with the learned potential PET-MAD choosing the steps, 4 runs (176 to 188 atoms): 235 to 864 s each on 16 vCPUs (AMD EPYC).", "r²SCAN+rVV10 held relaxation, with the learned potential PET-MAD choosing the steps, 3 runs (176 to 188 atoms): 96 to 123 s each on 16 vCPUs (AMD EPYC, Intel Xeon).", "r²SCAN+rVV10 relaxation of a molecule in the DFT code, with the learned potential PET-MAD choosing the steps (20 atoms): 47 s on 8 vCPUs (AMD EPYC).", "r²SCAN+rVV10 single point of a molecule in the DFT code, with a search for lower electronic states (20 atoms): 86 s on 8 vCPUs (AMD EPYC).", "rev-vdW-DF2 single point, with a search for lower electronic states, 3 runs (137 to 188 atoms): 55 to 110 s each on 16 vCPUs (AMD EPYC, Intel Xeon).", "optB88-vdW single point, with a search for lower electronic states, 3 runs (137 to 188 atoms): 54 to 60 s each on 16 vCPUs (AMD EPYC, Intel Xeon).", "HSE06-D3(BJ) single point, with a search for lower electronic states (149 atoms): 21 s on one H200.", "ωB97M-V single point, with a search for lower electronic states (149 atoms): 29 s on one H200.", "rev-vdW-DF2 single point of a molecule in the DFT code, with a search for lower electronic states (39 atoms): 35 s on 16 vCPUs (AMD EPYC).", "optB88-vdW single point of a molecule in the DFT code, with a search for lower electronic states (39 atoms): 29 s on 16 vCPUs (AMD EPYC).", "HSE06-D3(BJ) single point of a molecule in the DFT code, with a search for lower electronic states (39 atoms): 11 s on one H200.", "ωB97M-V single point of a molecule in the DFT code, with a search for lower electronic states (39 atoms): 32 s on one H100.", "rev-vdW-DF2 single point of a molecule in the DFT code, with a search for lower electronic states (20 atoms): 34 s on 8 vCPUs (AMD EPYC).", "optB88-vdW single point of a molecule in the DFT code, with a search for lower electronic states (20 atoms): 44 s on 8 vCPUs (AMD EPYC).", "HSE06-D3(BJ) single point of a molecule in the DFT code, with a search for lower electronic states (20 atoms): 9 s on one H100.", "ωB97M-V single point of a molecule in the DFT code, with a search for lower electronic states (20 atoms): 18 s on one H200.", "rev-vdW-DF2 single points on 5 structures in the DFT code, with a search for lower electronic states, 2 runs (176 to 188 atoms): 286 to 474 s each on 16 vCPUs (AMD EPYC, Intel Xeon).", "optB88-vdW single points on 5 structures in the DFT code, with a search for lower electronic states, 2 runs (176 to 188 atoms): 242 to 745 s each on 16 vCPUs (AMD EPYC, Intel Xeon).", "HSE06-D3(BJ) single points on 5 structures in the DFT code, with a search for lower electronic states, 2 runs (176 to 188 atoms): 1,185 to 1,397 s each on 16 vCPUs (AMD EPYC).", "a run of the DFT code that needed more memory (168 atoms): 12,166 s on 16 vCPUs (Intel Xeon).", "ωB97M-V single points on 5 structures in the DFT code, with a search for lower electronic states (188 atoms): 7,429 s on 32 vCPUs (Intel Xeon).", "HSE06-D3(BJ) single point, with a search for lower electronic states (137 atoms): 19 s on one H100.", "ωB97M-V single point, with a search for lower electronic states (137 atoms): 30 s on one H100.", "ωB97M-V single points on 5 structures in the DFT code, with a search for lower electronic states (176 atoms): 7,493 s on 16 vCPUs (Intel Xeon).", "HSE06-D3(BJ) single point, with a search for lower electronic states (188 atoms): 756 s on 16 vCPUs (Intel Xeon).", "ωB97M-V single point, with a search for lower electronic states (188 atoms): 730 s on 16 vCPUs (AMD EPYC)."]}